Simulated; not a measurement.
{"formula": "Ir2Te3", "space_group": "R-3c", "property": "optical response and colour of a metal", "method": {"name": "r²SCAN", "program": "dft", "known_error": "In our tests on 21 metals, its reflectance near 633 nm missed the measured one by 4 percentage points in the median, but by 19 to 28 in copper, TiN and AuAl₂, and in an earlier test by 38 in VN."}, "notes": ["The spectrum is that of independent particles, without local fields or spin–orbit coupling. The free electrons' damping isn't calculated, but taken as 0.1 eV. The transitions between bands are smeared by 0.1 eV, and their lifetimes, which would smooth peaks and dips, are left out.", "A reflectance is a flat surface's at normal incidence, and the colour is that of its mirror reflection in daylight. They and ε are means over polarisations. The film is free-standing and has that mean ε, and the sunlight is AM1.5G. The sphere is far smaller than the wavelength, and a value for a range is a mean over photon energy. The dip is the lowest clear local minimum from 390 to 750 nm, and its place is only rough."], "caution": "Some of these results are doubtful; see the notes after them.", "structure": {"cell": {"a": 6.757, "c": 17.682}, "sites": [["Ir", "12c", 0, 0, 0.1478], ["Te", "18e", 0.2965, 0, 0.25]], "relaxed_in": "r²SCAN", "starting_structure": "a calculated one from the Open Quantum Materials Database"}, "values": {"unscreened_plasma_energy_of_free_electrons_eV": null, "polarisation_of_plasmon_and_onset": "none, as they are those of the mean ε", "lowest_plasmon_eV": null, "interband_onset_eV": 0.32, "reflectance_percent": {"450 nm": 51, "550 nm": 47, "633 nm": 46, "650 nm": 47}, "permittivity_at_633_nm": {"ε1": 12, "ε2": 17}, "dip_in_reflectance": {"wavelength_nm": 600, "reflectance_percent": 45}, "interband_ε2": {"0.5 eV": 6.6, "0.75 eV": 6.1, "1 eV": 15, "1.25 eV": 25, "1.5 eV": 21, "2 eV": 17, "3 eV": 16, "5 eV": 7.7}, "colour_CIELAB": {"L*": 74, "a*": -1, "b*": -4, "C*": 4}, "sunlight_absorbed_by_an_opaque_piece_percent": 51, "daylight_through_a_10_nm_film_percent": 23, "width_of_hyperbolic_range_eV": 0.0, "absorption_of_a_small_sphere_in_water_um2_per_um3": {"400 to 700 nm": 9.5, "700 to 1350 nm": 2.9}, "mean_interband_ε2_from_800_to_2500_nm": 15}, "ground_state": {"method": "r²SCAN", "program": "dft", "energy_above_hull_meV_per_atom": 55, "magnetic_order": "none"}, "notes_on_the_results": {"notes": ["In this method it is a semimetal, whose few free carriers depend on how the Fermi level is smeared. Their plasma energy comes out about 0.5 eV, which is too rough to count as a value, and the plasmon gets none either.", "Up to 8 eV, the mean ε₂ of the transitions between bands has local peaks of 25 at 1.3 eV, 23 at 2.6 eV and 9.6 at 5.4 eV. It first reaches 1 at 0.32 eV.", "At 633 nm, depending on the polarisation, it reflects 45% across c and 48% along c, a contrast of 3 points.", "The absorption of a small sphere of it in water has no strong, clear peak between 0.5 and 5 eV, but rises to 59 μm² per μm³ by 5 eV. The sphere's plasmon needs ε₁ near −3.5 and a small ε₂.", "From 3.69 eV to 4.27 eV, ε₁ is negative for one polarisation and positive for another, and that is the widest of several such stretches. But to count as hyperbolic it has to be larger in size than ε₂ in both, and no such range is 0.05 eV wide. Within that stretch it comes nearest at 4.00 eV, where ε is −1.6 + 15i across c and 1.1 + 12i along c.", "The remaining notes are on the crystal's structure and ground state.", "Another structure of this formula, one built by analogy with a form of Ir₂S₃, in space group Pbcn, lies 7 meV per atom below the crystal.", "The ground state's bands, in r²SCAN, touch or overlap only slightly, and that functional can close a real gap.", "Spin–orbit coupling takes the ground state's density of states at the Fermi level from 0.05 to 0.08 per eV per atom."]}, "run_times": {"this_property": ["r²SCAN single point with independent-particle optics (10 atoms, 320 k-points, 169 bands, k·p interpolation between the k-points): 2.0 min on 4 vCPUs (Intel Xeon)."]}}